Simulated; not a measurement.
{"series": "on α-cristobalite SiO₂(101) with 4.9 single silanols per nm²: first ZrCl₄ binds at O–H and loses Cl as HCl; and in this step HY replaces the grafted group's Cl with Y, releasing HCl", "what_changes": "the molecule HY", "about": "These values are gathered from the members' own records, and the series may have further members that aren't given here. A pair of members is compared in the methods that have both. The methods disagree on it if two put it in opposite orders, each by more than any stated margin, and it's otherwise too close to tell if one is within that margin. Signs are counted likewise. A percentage is null where the mean size is within the margin. Agreement between methods doesn't show that they're right.", "quantities": [{"quantity": "the barrier from the lowest earlier minimum on the surface to the saddle, in eV", "methods_and_checks": ["Plane-wave PAW DFT on slabs in the DFT code, with no zero-point terms. A learned potential proposed the structures, r²SCAN+rVV10 converged them, and any other method is a single point on those. This sort of step missed our check against measurements. Against 4 measured apparent activation energies, of silanes with silica's OH and of water with Al–CH₃, with zero-point terms added, r²SCAN+rVV10 was off by 0.27 eV on average (31% of their mean size), and too low in 2. On the same structures the error was 0.26 eV (30%) in HSE06-D3(BJ), 0.28 eV (33%) in rev-vdW-DF2, 0.48 eV (56%) in RPBE. Of 5 differences over 0.3 eV between those cases, r²SCAN+rVV10 had the right sign in 3, and was off by 0.45 eV (55%) on average. One reference was measured in supercritical CO₂, and one is our slope through two measured rates. No barrier of a metal precursor, or on a nitride, was checked. As a rough test of energies, one molecule's ligand exchanges in r²SCAN+rVV10 released this share of a whole cycle's measured heat, which includes the film's condensation: 72% for Al₂O₃. RPBE has no dispersion term, so can put a state that dispersion binds, as it does a large adsorbed molecule, far too high. The methods' agreement is therefore also counted without it."], "members": [{"member": "H₂O", "r²SCAN+rVV10": 1.02, "HSE06-D3(BJ)": 1.02, "rev-vdW-DF2": 0.92, "RPBE": 0.83, "ωB97M-V": 1.01}, {"member": "NH₃", "r²SCAN+rVV10": 1.83, "HSE06-D3(BJ)": 1.84, "rev-vdW-DF2": 1.75, "RPBE": 1.69, "ωB97M-V": 1.95}], "agreement": {"margin": 0.03, "all methods but RPBE": {"on_each_member's_sign": {"agree": 2, "disagree": 0}, "on_each_pair's_order": {"agree": 1, "disagree": 0}}, "all methods": {"on_each_member's_sign": {"agree": 2, "disagree": 0}, "on_each_pair's_order": {"agree": 1, "disagree": 0}}, "HSE06-D3(BJ) against r²SCAN+rVV10": {"on_each_member's_sign": {"agree": 2, "disagree": 0}, "on_each_pair's_order": {"agree": 1, "disagree": 0}, "mean_difference": 0.005, "mean_absolute_difference_as_percent_of_the_mean_size": 0.4, "mean_absolute_difference_in_changes_between_members_as_percent_of_their_mean_size": 1.2}, "rev-vdW-DF2 against r²SCAN+rVV10": {"on_each_member's_sign": {"agree": 2, "disagree": 0}, "on_each_pair's_order": {"agree": 1, "disagree": 0}, "mean_difference": -0.09, "mean_absolute_difference_as_percent_of_the_mean_size": 6.3, "mean_absolute_difference_in_changes_between_members_as_percent_of_their_mean_size": 2.5}, "ωB97M-V against r²SCAN+rVV10": {"on_each_member's_sign": {"agree": 2, "disagree": 0}, "on_each_pair's_order": {"agree": 1, "disagree": 0}, "mean_difference": 0.055, "mean_absolute_difference_as_percent_of_the_mean_size": 4.6, "mean_absolute_difference_in_changes_between_members_as_percent_of_their_mean_size": 16.0}, "RPBE against r²SCAN+rVV10": {"on_each_member's_sign": {"agree": 2, "disagree": 0}, "on_each_pair's_order": {"agree": 1, "disagree": 0}, "mean_difference": -0.165, "mean_absolute_difference_as_percent_of_the_mean_size": 11.6, "mean_absolute_difference_in_changes_between_members_as_percent_of_their_mean_size": 6.2}}}, {"quantity": "the largest rise on the whole way from the reactants to the products, any desorption included, in eV", "methods_and_checks": ["Plane-wave PAW DFT on slabs in the DFT code, with no zero-point terms. A learned potential proposed the structures, r²SCAN+rVV10 converged them, and any other method is a single point on those. This sort of step missed our check against measurements. Against 4 measured apparent activation energies, of silanes with silica's OH and of water with Al–CH₃, with zero-point terms added, r²SCAN+rVV10 was off by 0.27 eV on average (31% of their mean size), and too low in 2. On the same structures the error was 0.26 eV (30%) in HSE06-D3(BJ), 0.28 eV (33%) in rev-vdW-DF2, 0.48 eV (56%) in RPBE. Of 5 differences over 0.3 eV between those cases, r²SCAN+rVV10 had the right sign in 3, and was off by 0.45 eV (55%) on average. One reference was measured in supercritical CO₂, and one is our slope through two measured rates. No barrier of a metal precursor, or on a nitride, was checked. As a rough test of energies, one molecule's ligand exchanges in r²SCAN+rVV10 released this share of a whole cycle's measured heat, which includes the film's condensation: 72% for Al₂O₃. RPBE has no dispersion term, so can put a state that dispersion binds, as it does a large adsorbed molecule, far too high. The methods' agreement is therefore also counted without it."], "members": [{"member": "H₂O", "r²SCAN+rVV10": 1.32, "HSE06-D3(BJ)": 1.25, "rev-vdW-DF2": 1.14, "RPBE": 0.85, "ωB97M-V": 1.26}, {"member": "NH₃", "r²SCAN+rVV10": 2.17, "HSE06-D3(BJ)": 2.13, "rev-vdW-DF2": 2.02, "RPBE": 1.69, "ωB97M-V": 2.12}], "agreement": {"margin": 0.03, "all methods but RPBE": {"on_each_member's_sign": {"agree": 2, "disagree": 0}, "on_each_pair's_order": {"agree": 1, "disagree": 0}}, "all methods": {"on_each_member's_sign": {"agree": 2, "disagree": 0}, "on_each_pair's_order": {"agree": 1, "disagree": 0}}, "HSE06-D3(BJ) against r²SCAN+rVV10": {"on_each_member's_sign": {"agree": 2, "disagree": 0}, "on_each_pair's_order": {"agree": 1, "disagree": 0}, "mean_difference": -0.055, "mean_absolute_difference_as_percent_of_the_mean_size": 3.2, "mean_absolute_difference_in_changes_between_members_as_percent_of_their_mean_size": 3.5}, "rev-vdW-DF2 against r²SCAN+rVV10": {"on_each_member's_sign": {"agree": 2, "disagree": 0}, "on_each_pair's_order": {"agree": 1, "disagree": 0}, "mean_difference": -0.165, "mean_absolute_difference_as_percent_of_the_mean_size": 9.5, "mean_absolute_difference_in_changes_between_members_as_percent_of_their_mean_size": 3.5}, "ωB97M-V against r²SCAN+rVV10": {"on_each_member's_sign": {"agree": 2, "disagree": 0}, "on_each_pair's_order": {"agree": 1, "disagree": 0}, "mean_difference": -0.055, "mean_absolute_difference_as_percent_of_the_mean_size": 3.2, "mean_absolute_difference_in_changes_between_members_as_percent_of_their_mean_size": 1.2}, "RPBE against r²SCAN+rVV10": {"on_each_member's_sign": {"agree": 2, "disagree": 0}, "on_each_pair's_order": {"agree": 1, "disagree": 0}, "mean_difference": -0.475, "mean_absolute_difference_as_percent_of_the_mean_size": 27.2, "mean_absolute_difference_in_changes_between_members_as_percent_of_their_mean_size": 1.2}}}, {"quantity": "the saddle's energy from the gas, in eV", "methods_and_checks": ["Plane-wave PAW DFT on slabs in the DFT code, with no zero-point terms. A learned potential proposed the structures, r²SCAN+rVV10 converged them, and any other method is a single point on those. This sort of step missed our check against measurements. Against 4 measured apparent activation energies, of silanes with silica's OH and of water with Al–CH₃, with zero-point terms added, r²SCAN+rVV10 was off by 0.27 eV on average (31% of their mean size), and too low in 2. On the same structures the error was 0.26 eV (30%) in HSE06-D3(BJ), 0.28 eV (33%) in rev-vdW-DF2, 0.48 eV (56%) in RPBE. Of 5 differences over 0.3 eV between those cases, r²SCAN+rVV10 had the right sign in 3, and was off by 0.45 eV (55%) on average. One reference was measured in supercritical CO₂, and one is our slope through two measured rates. No barrier of a metal precursor, or on a nitride, was checked. As a rough test of energies, one molecule's ligand exchanges in r²SCAN+rVV10 released this share of a whole cycle's measured heat, which includes the film's condensation: 72% for Al₂O₃. RPBE has no dispersion term, so can put a state that dispersion binds, as it does a large adsorbed molecule, far too high. The methods' agreement is therefore also counted without it."], "members": [{"member": "H₂O", "r²SCAN+rVV10": 0.0, "HSE06-D3(BJ)": 0.1, "rev-vdW-DF2": 0.02, "RPBE": 0.35, "ωB97M-V": 0.02}, {"member": "NH₃", "r²SCAN+rVV10": 0.63, "HSE06-D3(BJ)": 0.66, "rev-vdW-DF2": 0.63, "RPBE": 0.98, "ωB97M-V": 0.74}], "agreement": {"margin": 0.03, "all methods but RPBE": {"on_each_member's_sign": {"agree": 1, "disagree": 0, "too_close_to_tell": 1}, "on_each_pair's_order": {"agree": 1, "disagree": 0}}, "all methods": {"on_each_member's_sign": {"agree": 1, "disagree": 0, "too_close_to_tell": 1}, "on_each_pair's_order": {"agree": 1, "disagree": 0}}, "HSE06-D3(BJ) against r²SCAN+rVV10": {"on_each_member's_sign": {"agree": 1, "disagree": 0, "too_close_to_tell": 1}, "on_each_pair's_order": {"agree": 1, "disagree": 0}, "mean_difference": 0.065, "mean_absolute_difference_as_percent_of_the_mean_size": 20.6, "mean_absolute_difference_in_changes_between_members_as_percent_of_their_mean_size": 11.1}, "rev-vdW-DF2 against r²SCAN+rVV10": {"on_each_member's_sign": {"agree": 1, "disagree": 0, "too_close_to_tell": 1}, "on_each_pair's_order": {"agree": 1, "disagree": 0}, "mean_difference": 0.01, "mean_absolute_difference_as_percent_of_the_mean_size": 3.2, "mean_absolute_difference_in_changes_between_members_as_percent_of_their_mean_size": 3.2}, "ωB97M-V against r²SCAN+rVV10": {"on_each_member's_sign": {"agree": 1, "disagree": 0, "too_close_to_tell": 1}, "on_each_pair's_order": {"agree": 1, "disagree": 0}, "mean_difference": 0.065, "mean_absolute_difference_as_percent_of_the_mean_size": 20.6, "mean_absolute_difference_in_changes_between_members_as_percent_of_their_mean_size": 14.3}, "RPBE against r²SCAN+rVV10": {"on_each_member's_sign": {"agree": 1, "disagree": 0, "too_close_to_tell": 1}, "on_each_pair's_order": {"agree": 1, "disagree": 0}, "mean_difference": 0.35, "mean_absolute_difference_as_percent_of_the_mean_size": 111.1, "mean_absolute_difference_in_changes_between_members_as_percent_of_their_mean_size": 0.0}}}, {"quantity": "the adsorption energy, in eV", "methods_and_checks": ["Plane-wave PAW DFT on slabs in the DFT code, with no zero-point terms. A learned potential proposed the structures, r²SCAN+rVV10 converged them, and any other method is a single point on those. This sort of step missed our check against measurements. Against 4 measured apparent activation energies, of silanes with silica's OH and of water with Al–CH₃, with zero-point terms added, r²SCAN+rVV10 was off by 0.27 eV on average (31% of their mean size), and too low in 2. On the same structures the error was 0.26 eV (30%) in HSE06-D3(BJ), 0.28 eV (33%) in rev-vdW-DF2, 0.48 eV (56%) in RPBE. Of 5 differences over 0.3 eV between those cases, r²SCAN+rVV10 had the right sign in 3, and was off by 0.45 eV (55%) on average. One reference was measured in supercritical CO₂, and one is our slope through two measured rates. No barrier of a metal precursor, or on a nitride, was checked. As a rough test of energies, one molecule's ligand exchanges in r²SCAN+rVV10 released this share of a whole cycle's measured heat, which includes the film's condensation: 72% for Al₂O₃. RPBE has no dispersion term, so can put a state that dispersion binds, as it does a large adsorbed molecule, far too high. The methods' agreement is therefore also counted without it."], "members": [{"member": "H₂O", "r²SCAN+rVV10": -1.02, "HSE06-D3(BJ)": -0.93, "rev-vdW-DF2": -0.9, "RPBE": -0.49, "ωB97M-V": -0.99}, {"member": "NH₃", "r²SCAN+rVV10": -1.21, "HSE06-D3(BJ)": -1.18, "rev-vdW-DF2": -1.12, "RPBE": -0.71, "ωB97M-V": -1.21}], "agreement": {"margin": 0.03, "all methods but RPBE": {"on_each_member's_sign": {"agree": 2, "disagree": 0}, "on_each_pair's_order": {"agree": 1, "disagree": 0}}, "all methods": {"on_each_member's_sign": {"agree": 2, "disagree": 0}, "on_each_pair's_order": {"agree": 1, "disagree": 0}}, "HSE06-D3(BJ) against r²SCAN+rVV10": {"on_each_member's_sign": {"agree": 2, "disagree": 0}, "on_each_pair's_order": {"agree": 1, "disagree": 0}, "mean_difference": 0.06, "mean_absolute_difference_as_percent_of_the_mean_size": 5.4, "mean_absolute_difference_in_changes_between_members_as_percent_of_their_mean_size": 31.6}, "rev-vdW-DF2 against r²SCAN+rVV10": {"on_each_member's_sign": {"agree": 2, "disagree": 0}, "on_each_pair's_order": {"agree": 1, "disagree": 0}, "mean_difference": 0.105, "mean_absolute_difference_as_percent_of_the_mean_size": 9.4, "mean_absolute_difference_in_changes_between_members_as_percent_of_their_mean_size": 15.8}, "ωB97M-V against r²SCAN+rVV10": {"on_each_member's_sign": {"agree": 2, "disagree": 0}, "on_each_pair's_order": {"agree": 1, "disagree": 0}, "mean_difference": 0.015, "mean_absolute_difference_as_percent_of_the_mean_size": 1.3, "mean_absolute_difference_in_changes_between_members_as_percent_of_their_mean_size": 15.8}, "RPBE against r²SCAN+rVV10": {"on_each_member's_sign": {"agree": 2, "disagree": 0}, "on_each_pair's_order": {"agree": 1, "disagree": 0}, "mean_difference": 0.515, "mean_absolute_difference_as_percent_of_the_mean_size": 46.2, "mean_absolute_difference_in_changes_between_members_as_percent_of_their_mean_size": 15.8}}}, {"quantity": "the reaction energy, in eV", "methods_and_checks": ["Plane-wave PAW DFT on slabs in the DFT code, with no zero-point terms. A learned potential proposed the structures, r²SCAN+rVV10 converged them, and any other method is a single point on those. This sort of step missed our check against measurements. Against 4 measured apparent activation energies, of silanes with silica's OH and of water with Al–CH₃, with zero-point terms added, r²SCAN+rVV10 was off by 0.27 eV on average (31% of their mean size), and too low in 2. On the same structures the error was 0.26 eV (30%) in HSE06-D3(BJ), 0.28 eV (33%) in rev-vdW-DF2, 0.48 eV (56%) in RPBE. Of 5 differences over 0.3 eV between those cases, r²SCAN+rVV10 had the right sign in 3, and was off by 0.45 eV (55%) on average. One reference was measured in supercritical CO₂, and one is our slope through two measured rates. No barrier of a metal precursor, or on a nitride, was checked. As a rough test of energies, one molecule's ligand exchanges in r²SCAN+rVV10 released this share of a whole cycle's measured heat, which includes the film's condensation: 72% for Al₂O₃. RPBE has no dispersion term, so can put a state that dispersion binds, as it does a large adsorbed molecule, far too high. The methods' agreement is therefore also counted without it."], "members": [{"member": "H₂O", "r²SCAN+rVV10": 0.3, "HSE06-D3(BJ)": 0.32, "rev-vdW-DF2": 0.24, "RPBE": 0.18, "ωB97M-V": 0.27}, {"member": "NH₃", "r²SCAN+rVV10": 0.88, "HSE06-D3(BJ)": 0.87, "rev-vdW-DF2": 0.82, "RPBE": 0.78, "ωB97M-V": 0.86}], "agreement": {"margin": 0.03, "all methods but RPBE": {"on_each_member's_sign": {"agree": 2, "disagree": 0}, "on_each_pair's_order": {"agree": 1, "disagree": 0}}, "all methods": {"on_each_member's_sign": {"agree": 2, "disagree": 0}, "on_each_pair's_order": {"agree": 1, "disagree": 0}}, "HSE06-D3(BJ) against r²SCAN+rVV10": {"on_each_member's_sign": {"agree": 2, "disagree": 0}, "on_each_pair's_order": {"agree": 1, "disagree": 0}, "mean_difference": 0.005, "mean_absolute_difference_as_percent_of_the_mean_size": 2.5, "mean_absolute_difference_in_changes_between_members_as_percent_of_their_mean_size": 5.2}, "rev-vdW-DF2 against r²SCAN+rVV10": {"on_each_member's_sign": {"agree": 2, "disagree": 0}, "on_each_pair's_order": {"agree": 1, "disagree": 0}, "mean_difference": -0.06, "mean_absolute_difference_as_percent_of_the_mean_size": 10.2, "mean_absolute_difference_in_changes_between_members_as_percent_of_their_mean_size": 0.0}, "ωB97M-V against r²SCAN+rVV10": {"on_each_member's_sign": {"agree": 2, "disagree": 0}, "on_each_pair's_order": {"agree": 1, "disagree": 0}, "mean_difference": -0.025, "mean_absolute_difference_as_percent_of_the_mean_size": 4.2, "mean_absolute_difference_in_changes_between_members_as_percent_of_their_mean_size": 1.7}, "RPBE against r²SCAN+rVV10": {"on_each_member's_sign": {"agree": 2, "disagree": 0}, "on_each_pair's_order": {"agree": 1, "disagree": 0}, "mean_difference": -0.11, "mean_absolute_difference_as_percent_of_the_mean_size": 18.6, "mean_absolute_difference_in_changes_between_members_as_percent_of_their_mean_size": 3.4}}}]}